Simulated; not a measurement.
{"step": "H in the O vacancy → the vacancy + H on a nearby anion, in a cell of charge +1", "site": "a vacancy of O", "place": "0.8 Å into the amorphous SiO₂ from interface 1, amorphous HfO₂ under amorphous SiO₂", "stack": "amorphous HfO₂ on amorphous SiO₂", "series": ["the reactions of one O vacancy (at O83, a vacancy of O) in a stack of amorphous HfO₂ on amorphous SiO₂, by the reagent", "the step H in the O vacancy → the vacancy + H on a nearby anion, in a cell of charge +1, at the O vacancy of amorphous SiO₂ in a stack of amorphous HfO₂ on amorphous SiO₂, by its depth at interface 1, amorphous HfO₂ under amorphous SiO₂", "H in the O vacancy → the vacancy + H on a nearby anion, in a cell of charge +1, at the vacancy that O83 leaves in a stack of amorphous HfO₂ on amorphous SiO₂, and in stacks of the same bonding, by the share of Zr among Hf and Zr"], "model": "The clean cell has 225 atoms and is 11.0 × 11.0 Å in the plane. It repeats 12 Å of amorphous HfO₂ and 12 Å of amorphous SiO₂, with no vacuum. The periodic stack has 12 Å of amorphous HfO₂ and 12 Å of amorphous SiO₂, with two abrupt interfaces and no hydrogen. Both glasses were melted and quenched together, with walls to keep their cations from mixing, on the learned potential NEP89, and then annealed on the learned potential PET-MAD, while a restraint kept the layers from polarising along the normal. This one was chosen from 12 that r²SCAN relaxed, by their energies, gaps, built-in fields and odd coordinations. r²SCAN aged it by keeping whichever of 441 local disturbances lowered it, and relaxed its atoms and its period at a fixed area. It is one model of many possible local structures.", "method": "Plane-wave PAW DFT in our DFT code, with waves that fade out about a cutoff of 510 eV and end at 561, the one k-point (¼, ¼, ¼) and 0.01 eV of Gaussian smearing. A model of springs sketched routes for this step, with its possible partners and the sides from which they meet. A learned potential followed those, and proposed 4 routes. The meta-GGA r²SCAN took a single point at each one's top, and relaxed the ends of the lowest 3, with all atoms free in a fixed lattice. It ran a climbing-image nudged elastic band of five inner images on 1 of them. That path dipped under an end, so it was run again from the dip. The screened hybrid HSE06 then relaxed that route's ends and band again. The values in the double range-separated hybrid HISS are single points on HSE06's structures. A charge's periodic images are removed by this study's own solution of Komsa and Pasquarello's model for layered dielectrics. A band edge is the bulk's in the same functional, lined up by the potential in its layer. Every functional's start, top and end were solved with a search for lower electronic states. This is one step at one site of one model, and another mechanism can be lower. The energies have no vibrations, tunnelling or temperature.", "known_errors": "Against 10 measured activation energies of H₂'s reaction with dangling bonds and of the H's loss, with zero-point terms, HSE06 was 0.35 eV off on average (16% of their size). That missed our marks, but beat predicting no change between like cases. The others' mean misses were: HISS 0.36 eV (17%), r²SCAN 0.39 eV (18%). At the Si and Ge of a channel, its barriers counted from H₂ in the gas were on average 0.33 eV too low (21%), and its energies to free an H atom 0.48 eV too high (18%). Some of the measured barriers count from H₂ dissolved in the oxide, which could move that first error by 0.1 eV (6%) either way. Those are all in Si, SiGe, SiC or SiO₂, and no other material's, passivant's or step's energy was checked. In 162 cases drawn at random, a wider search from another seed found a top over 0.1 eV lower in r²SCAN for 11, by up to 1.05 eV (65% of its barrier). In 124 cases, VASP's r²SCAN barrier on the same structures differed by 0.01 eV on average (0.9%).", "conventions": "The reaction energy is the end's less the start's. Each is this route's own local minimum, with the reactants or the products side by side, and their lowest form can lie well under it. Atoms keep their numbers in the clean stack, but for added ones and the site's own H, which follow those, and z runs across the layers. Each near atom is given in one periodic image, so a bond may cross the cell's edge. An IAO charge is an atom's charge in our DFT code's intrinsic atomic orbitals. This thin cell's gap is wider than the bulk's, so it can hold a carrier on atoms that it would leave in a thick layer.", "bonds_in_HSE06": {"broken": ["Si131–H226", "Si134–H226"], "formed": ["Hf23–O58", "Hf23–O71", "Si131–Si134", "O161–H226"]}, "barrier_eV": {"HSE06": 1.12, "HISS": 1.28, "r²SCAN": 1.16}, "reverse_barrier_eV": {"HSE06": 1.79, "HISS": 1.93, "r²SCAN": 1.68}, "reaction_energy_eV": {"HSE06": -0.66, "HISS": -0.65, "r²SCAN": -0.52}, "agreement_of_the_functionals": {"spread_of_the_barrier": "0.16 eV, or 14% of HSE06's barrier", "all_give_the_reaction_energy_one_sign": true}, "paths": {"HSE06": {"distance_along_it_angstrom": [0.0, 0.84, 1.66, 2.48, 3.38, 4.27, 5.12], "uncorrected_energy_eV": [0.0, 0.12, 1.15, 0.13, -0.25, -0.52, -0.64], "lengths_angstrom": {"Hf23–O58": [3.34, 3.38, 3.41, 3.28, 3.02, 2.69, 2.44], "Hf23–O71": [2.9, 2.51, 2.43, 2.36, 2.32, 2.33, 2.36], "O58–H226": [2.45, 2.4, 2.29, 2.37, 2.94, 3.38, 3.48], "Si131–Si134": [2.9, 2.82, 2.52, 2.32, 2.28, 2.27, 2.26], "Si131–H226": [1.55, 1.54, 1.87, 2.42, 2.86, 3.48, 3.95], "Si134–H226": [1.6, 1.59, 1.78, 2.27, 2.94, 3.64, 4.0], "O161–H226": [2.62, 2.29, 1.37, 0.97, 0.96, 0.96, 0.97]}}, "r²SCAN": {"distance_along_it_angstrom": [0.0, 0.88, 1.64, 2.42, 3.29, 4.26, 5.05], "uncorrected_energy_eV": [0.0, 0.18, 1.19, 0.3, -0.07, -0.38, -0.49], "lengths_angstrom": {"Hf23–O58": [3.33, 3.38, 3.4, 3.28, 3.0, 2.63, 2.45], "Hf23–O71": [2.9, 2.51, 2.43, 2.36, 2.33, 2.34, 2.37], "O58–H226": [2.46, 2.39, 2.29, 2.37, 2.89, 3.38, 3.49], "Si131–Si134": [2.91, 2.8, 2.52, 2.33, 2.29, 2.27, 2.26], "Si131–H226": [1.55, 1.56, 1.89, 2.42, 2.83, 3.49, 3.95], "Si134–H226": [1.6, 1.59, 1.79, 2.27, 2.88, 3.65, 4.0], "O161–H226": [2.63, 2.21, 1.37, 0.98, 0.97, 0.97, 0.97]}}}, "hydrogen's_vibrations_in_r²SCAN": {"moving_atoms_with_all_others_held": ["H226"], "harmonic_modes_per_cm": {"start": [851, 1226, 2188], "top": ["1160i", 1143, 1505], "end": [593, 1102, 3492]}, "zero_point_energy_to_add_eV": {"barrier": {"H": -0.1, "D": -0.071}, "reverse_barrier": {"H": -0.157, "D": -0.111}, "reaction_energy": {"H": 0.057, "D": 0.04}}}, "rates": {"about": "Estimates as (kT/h) exp(−barrier/kT), with any zero-point term above, and with no entropy or tunnelling. They are for atoms that already lie as at that end, so the supply of a reactant isn't in them. A barrier under 0.15 eV has none, nor has a path with no top between its ends, or an end that is held or that lies over a dip. The isotope ratio is from the harmonic partition functions of the modes above. An error of 0.1 eV is a factor of 18 at 125 °C, and of 6 at 400 °C.", "forward at 125 °C": {"log10_per_second": {"HSE06": 0.0, "HISS": -2.0, "r²SCAN": -0.5}, "spread_in_decades": 2.0, "rate_over_that_with_D_for_every_moving_H": 2.5}, "forward at 400 °C": {"log10_per_second": {"HSE06": 5.5, "HISS": 4.3, "r²SCAN": 5.2}, "spread_in_decades": 1.2, "rate_over_that_with_D_for_every_moving_H": 1.8}, "reverse at 125 °C": {"log10_per_second": {"HSE06": -7.8, "HISS": -9.5, "r²SCAN": -6.4}, "spread_in_decades": 3.1, "rate_over_that_with_D_for_every_moving_H": 4.3}, "reverse at 400 °C": {"log10_per_second": {"HSE06": 0.9, "HISS": -0.1, "r²SCAN": 1.7}, "spread_in_decades": 1.8, "rate_over_that_with_D_for_every_moving_H": 2.5}}, "electrons_in_HSE06": {"gap of amorphous HfO₂, eV": 5.55, "start": {"iao_charges": {"H226": -0.24, "Si131": 1.7, "Si134": 1.75, "Hf23": 1.6, "O58": -0.9}}, "top": {"iao_charges": {"H226": 0.14, "Si131": 1.47, "Si134": 1.53, "Hf23": 1.61, "O58": -0.91}, "localised orbitals over the valence edge of amorphous HfO₂": [{"eV": -0.42, "spin": "both", "filling": 1.0, "largest_shares": {"O161": 0.15, "H226": 0.14, "O196": 0.1, "Si131": 0.09}}, {"eV": 5.75, "spin": "both", "filling": 0.0, "largest_shares": {"Hf23": 0.07, "H226": 0.07, "Si131": 0.06, "Si134": 0.04}}]}, "end": {"iao_charges": {"H226": 0.41, "Si131": 1.34, "Si134": 1.38, "Hf23": 1.63, "O58": -0.89}, "localised orbitals over the valence edge of amorphous HfO₂": [{"eV": 0.01, "spin": "both", "filling": 1.0, "largest_shares": {"Si131": 0.21, "Si134": 0.21, "O196": 0.1, "O95": 0.1}}]}}, "ends_in_HSE06": {"start": [{"atom": "H226", "bonds_angstrom": {"Si131": 1.554, "Si134": 1.598}, "bond_angles_degrees": [133.4]}, {"atom": "Si131", "bonds_angstrom": {"H226": 1.554, "O71": 1.577, "O61": 1.593, "O76": 1.605}, "bond_angles_degrees": [94.2, 103.3, 108.0, 112.3, 117.0, 118.6]}, {"atom": "Si134", "bonds_angstrom": {"O95": 1.581, "O58": 1.586, "O196": 1.596, "H226": 1.598}, "bond_angles_degrees": [93.9, 95.0, 100.8, 112.9, 114.2, 129.2]}, {"atom": "Hf23", "bonds_angstrom": {"O77": 1.95, "O161": 1.963, "O47": 2.011, "O193": 2.072, "O180": 2.178}}, {"atom": "O58", "bonds_angstrom": {"Si134": 1.586, "Si153": 1.663}, "bond_angles_degrees": [125.3]}], "end": [{"atom": "H226", "bonds_angstrom": {"O161": 0.971}}, {"atom": "Si131", "bonds_angstrom": {"O61": 1.623, "O76": 1.63, "O71": 1.638, "Si134": 2.255}, "bond_angles_degrees": [104.7, 106.9, 110.4, 110.6, 111.6, 112.2]}, {"atom": "Si134", "bonds_angstrom": {"O95": 1.615, "O196": 1.626, "O58": 1.68, "Si131": 2.255}, "bond_angles_degrees": [101.1, 102.8, 104.1, 106.9, 114.4, 127.9]}, {"atom": "Hf23", "bonds_angstrom": {"O77": 2.001, "O47": 2.032, "O193": 2.032, "O180": 2.205, "O161": 2.289, "O71": 2.359, "O58": 2.444}}, {"atom": "O58", "bonds_angstrom": {"Si134": 1.68, "Si153": 1.684, "Hf23": 2.444}, "bond_angles_degrees": [89.0, 109.4, 126.3]}]}, "near_atoms_in_HSE06_angstrom": {"start": {"H226": [-0.21, -0.92, 0.17], "O161": [-0.08, 1.43, -1.0], "Si134": [-1.4, -0.51, 1.15], "Si131": [0.93, -1.97, 0.26], "O58": [-2.2, 0.51, 0.24], "O71": [1.19, -1.98, -1.3], "O196": [-0.44, 0.18, 2.22], "Hf23": [-0.31, 0.18, -2.5], "O76": [2.03, -1.25, 1.18], "Si126": [-0.39, 2.82, -0.24], "O192": [-0.01, 2.64, 1.33], "O95": [-2.06, -1.95, 1.18], "O180": [-2.14, -0.86, -1.93], "Si155": [0.24, 1.68, 2.57], "O61": [0.33, -3.28, 0.94], "Si153": [-3.14, 0.1, -1.07], "O47": [1.68, 0.17, -2.78], "O72": [-1.92, 3.27, -0.42], "O179": [0.52, 4.0, -0.88], "O191": [-3.42, 1.38, -2.01], "O164": [-4.44, -0.51, -0.3], "Si125": [-3.14, -3.21, 1.13], "O51": [-3.96, 0.1, 2.27], "O215": [1.04, 2.92, -3.67], "Hf1": [2.77, 1.66, -3.64], "O210": [3.5, 2.77, -2.23], "Si129": [-5.06, 0.15, 1.07]}, "top, those over 0.1 Å from the start": {"H226": [0.0, 0.0, 0.0], "O161": [0.05, 1.13, -0.76], "Si134": [-1.3, -0.51, 1.1], "Si131": [0.78, -1.68, 0.3], "O71": [1.01, -1.62, -1.29], "O196": [-0.54, 0.22, 2.32], "Hf23": [-0.28, 0.04, -2.51], "O76": [2.01, -1.12, 1.19], "Si126": [-0.32, 2.66, -0.19], "Si155": [0.19, 1.68, 2.66], "O61": [0.37, -3.14, 0.86], "O47": [1.66, 0.2, -2.91], "O72": [-1.83, 3.11, -0.5], "O179": [0.63, 3.75, -0.91]}, "end, those over 0.1 Å from the start": {"H226": [1.3, 1.85, -1.09], "O161": [0.37, 1.66, -0.93], "Si134": [-1.07, -0.63, 0.97], "Si131": [0.79, -1.77, 0.4], "O58": [-1.71, 0.31, -0.27], "O71": [0.99, -1.59, -1.21], "O196": [-0.57, 0.39, 2.13], "Hf23": [-0.39, -0.01, -2.3], "Si126": [-0.36, 3.0, -0.16], "O192": [-0.01, 2.84, 1.39], "O95": [-2.14, -1.83, 1.1], "O180": [-2.31, -1.08, -2.1], "Si155": [0.18, 1.78, 2.58], "O61": [0.47, -3.31, 0.81], "Si153": [-3.1, -0.02, -1.16], "O47": [1.56, 0.22, -2.82], "O72": [-1.91, 3.08, -0.46], "O179": [0.41, 4.24, -0.84], "O191": [-3.44, 1.28, -2.05], "O164": [-4.3, -0.48, -0.21], "O51": [-3.93, 0.23, 2.28], "O210": [3.2, 2.68, -2.03]}}, "run_times": ["r²SCAN relaxation in our DFT code (225 atoms): 109 s on 16 vCPUs (AMD EPYC).", "r²SCAN single point with a search for lower states in our DFT code, 4 runs (225 atoms): 203 to 645 s each on 16 vCPUs (AMD EPYC, AMD EPYC 9755, AMD EPYC 9R45, Intel Xeon).", "sketches of the reaction's routes from a model of springs: 3 s on 2 vCPUs (AMD EPYC).", "searches for saddles and their ends with a learned potential, and not DFT (225 atoms): 49 s on one shared H100.", "r²SCAN single point in our DFT code, 4 runs (225 atoms): 66 to 81 s each on 16 vCPUs (AMD EPYC, Intel Xeon 6975P-C).", "r²SCAN relaxation of a reaction's end in our DFT code, 8 runs (225 atoms): 98 to 305 s each on 16 vCPUs (AMD EPYC, AMD EPYC 9755, Intel Xeon 6975P-C).", "r²SCAN elastic band in our DFT code, 2 runs (225 atoms): 1,852 to 2,305 s each on 16 vCPUs (AMD EPYC 9755, Intel Xeon 6975P-C).", "HSE06 relaxation in our DFT code (225 atoms): 633 s on 16 vCPUs (AMD EPYC).", "HSE06 single point with a search for lower states in our DFT code (225 atoms): 48 s on one H200.", "HSE06 relaxation of a reaction's end in our DFT code, 2 runs (225 atoms): 733 to 1,047 s each on 16 vCPUs (AMD EPYC, Intel Xeon).", "HSE06 elastic band in our DFT code (225 atoms): 5,136 s on 32 vCPUs (Intel Xeon).", "HSE06 single point with a search for lower states in our DFT code, 2 runs (225 atoms): 1,270 to 2,181 s each on 32 vCPUs (AMD EPYC, AMD EPYC 9755).", "HSE06 single point with a search for lower states in our DFT code (225 atoms): 47 s on one H100.", "HISS single point with a search for lower states in our DFT code, 3 runs (225 atoms): 1,860 to 2,996 s each on 32 vCPUs (AMD EPYC, Intel Xeon).", "HISS single point with a search for lower states in our DFT code (225 atoms): 75 s on one H200.", "r²SCAN displacements of hydrogen in our DFT code, 3 runs (225 atoms): 327 to 516 s each on 16 vCPUs (AMD EPYC, Intel Xeon, Intel Xeon Platinum 8375C)."]}